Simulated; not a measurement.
{"material": "amorphous SiO₂/largely crystalline HfO₂ with an oxide layer of Be, at 3.6×10¹⁴ cations/cm²", "family": "thinner and thicker dipole layers between amorphous silica and largely crystalline hafnia", "design": {"dopant": "Be", "codopant": null, "share": 50, "cations": 4}, "added_cations_1e14_per_cm2": {"Be": 3.63}, "method": "Learned potentials made this structure. NEP89 quenched the two films, and PET-MAD relaxed them, and then, with every mass set to 25 u, melted the middle of the stack at 5000 K, held it at 3200 K for 4.5 ps, cooled it to 1400 K in 9 ps and then to 100 K, and relaxed it. r²SCAN at 500 eV (PAW, Γ point, dipole correction) then relaxed it for up to 12 steps, towards 0.12 eV/Å. Atoms tagged 0 stayed where the potentials put them, and those tagged 2 moved as one body. The undoped stacks' and crystalline oxides' values were calculated beforehand in the DFT code, with the same PAW files. A threshold shift is the vacuum step of a blank, which is the same stack with a layer of HfO₂, less this stack's. The blank's layer has as many cations as this one. What HSE06 adds to the blank is taken from a blank with eight. No cell was tested for whether bonds still join the silica to the hafnia.", "check_against_measurements": "At this dose the method failed its check. With La, Al and Y, mean shifts from the blank were 0.165 V off, where predicting no shift gives 0.166, though the three came out in the measured order. From the stack with no layer, which wasn't the check's zero, they were 0.05 V off. The measured values were interpolated or scaled from other doses, and the other elements and quantities are unchecked at this one. No measured shift was compared for Be.", "limits": "There is no silicon channel, gate metal or fixed charge, and the layer was put at the interface by hand. The potentials have no explicit long-range electrostatics. PET-MAD's energies favour large dipoles more than r²SCAN's do, so it probably exaggerates differences between layers. The slab's free faces can set its gap. The melt's height is fixed by an assumed volume for each oxide, which the added thickness mostly repeats.", "note": "This is one small glass. Its step scatters from glass to glass by 0.6 to 1.2 V, depending on the layer, so only the mean of many is a prediction. A state's shares are as the DFT code divides it among the atoms, and another division would give other shares.", "zero_of_the_shifts": "The blank only adds HfO₂ to HfO₂, which should shift nothing, yet its vacuum step lies 0.21 ± 0.05 V from that of the stack with no layer, for an unknown cause. So the zero of these shifts is unsure by about that much, and those from the blank were mostly more negative than the measured ones.", "threshold_shift_of_all_cells_V": {"mean": 0.007, "standard_error": 0.064, "cells": 128, "mean_from_the_stack_with_no_layer": 0.22}, "r2SCAN": {"vacuum_step_hafnia_less_silica_eV": -1.431, "slab_gap_eV": 4.081, "highest_filled_state_shares": {"Si": 0.0, "O": 0.93, "Hf": 0.04, "Be": 0.03}, "lowest_empty_state_shares": {"Si": 0.0, "O": 0.4, "Hf": 0.6, "Be": 0.0}, "threshold_shift_V": -0.114, "largest_force_left_eV_per_angstrom": 0.123, "dopants": {"Be": {"effective_coordination_number": 2.9, "oxygen_bond_angstrom": 1.549, "share_of_its_oxygens_on_Si": 0.36, "share_of_its_oxygens_on_Hf": 0.82}}, "Si_O_Si_bridges": 43, "oxygens_on_one_Si": 10, "O_O_bonds": 0}, "structure_from_the_learned_potentials": {"cell_angstrom": [10.5, 10.5, 27.0], "elements": "Si O Si Si Si O O O O Si O O Si O O O O O Si O O Si O O Si Si O Si O Si O O O O Si O O Si O Si O O O Si Si O Si Si Si O Si O O O Si O O O O O O O O Si O O O O O Si O O O Hf Hf Hf Hf Hf Hf O Hf O Hf O O O O O Hf Hf O O O O Hf O O O Hf O O O O O Hf O O O O Hf Hf Hf Hf O O O O O O O O Hf O Hf O O O Hf O O O O Hf O O O O Hf O Hf O O Hf O Be O O O Be Be Be O", "tags": "11110110001110111110001100100110001001000111100100111100011001000011011112122121111121212221122221111212121121221211221111211221112211222222122211111111", "positions_angstrom": [[9.269, 8.698, 11.955], [9.986, 10.126, 12.123], [3.211, 5.247, 14.111], [2.377, 7.448, 9.627], [8.864, 7.868, 6.468], [10.123, 2.274, 12.092], [1.683, 6.562, 10.797], [5.533, 2.681, 6.805], [7.373, 4.471, 6.165], [2.384, 2.802, 9.021], [5.051, 10.148, 10.643], [9.219, 4.005, 10.373], [5.316, 5.967, 11.854], [10.433, 10.126, 8.696], [5.57, 2.007, 10.616], [9.112, 1.453, 9.884], [8.644, 8.383, 10.476], [3.242, 1.645, 9.776], [7.653, 7.602, 9.447], [9.747, 3.645, 5.516], [7.304, 3.575, 8.609], [9.928, 2.061, 5.896], [3.769, 5.811, 15.596], [1.113, 1.072, 13.766], [4.35, 5.27, 8.925], [6.373, 3.944, 7.316], [3.199, 8.709, 10.223], [0.784, 9.171, 7.684], [3.167, 4.187, 8.806], [0.952, 6.35, 12.288], [4.385, 5.302, 12.969], [6.188, 0.344, 5.787], [8.029, 0.079, 7.632], [1.421, 7.861, 8.37], [10.048, 2.638, 10.533], [2.064, 2.247, 7.558], [4.922, 0.519, 8.139], [7.161, 4.376, 13.432], [10.311, 8.581, 6.547], [8.949, 4.845, 6.298], [3.718, 6.763, 9.005], [0.175, 4.992, 12.488], [7.949, 8.602, 12.953], [8.443, 4.631, 9.143], [4.703, 0.947, 9.738], [1.906, 10.106, 7.001], [2.13, 1.106, 6.424], [10.184, 0.951, 13.043], [5.07, 1.144, 6.639], [5.334, 5.141, 7.657], [6.21, 1.845, 12.118], [7.183, 0.578, 12.21], [5.427, 1.591, 13.609], [7.767, 5.998, 9.698], [7.746, 10.481, 6.026], [3.649, 1.097, 5.841], [9.071, 6.394, 5.793], [5.13, 5.211, 10.417], [6.861, 5.898, 12.7], [9.815, 1.931, 7.526], [0.899, 1.515, 5.426], [6.77, 3.373, 12.246], [9.45, 4.824, 7.855], [9.256, 0.728, 8.464], [8.181, 7.773, 7.953], [7.981, 8.925, 5.586], [2.102, 6.301, 13.496], [8.612, 3.98, 13.97], [8.751, 1.072, 5.309], [4.836, 8.568, 10.456], [6.102, 8.098, 9.508], [1.005, 2.899, 9.862], [0.301, 9.044, 16.29], [7.005, 9.174, 21.262], [4.889, 7.775, 16.044], [8.755, 6.59, 20.163], [5.253, 1.338, 20.16], [3.536, 4.862, 17.553], [5.253, 6.587, 20.164], [8.622, 6.812, 14.643], [6.926, 5.324, 17.512], [5.508, 8.85, 14.496], [8.992, 2.513, 15.627], [2.735, 8.088, 16.247], [1.752, 10.469, 21.631], [8.677, 4.03, 16.997], [0.008, 5.181, 19.684], [1.924, 6.296, 18.059], [0.004, 9.176, 21.263], [1.753, 6.588, 20.167], [0.001, 10.43, 19.679], [1.733, 0.785, 18.151], [1.75, 3.878, 17.221], [3.502, 10.426, 19.676], [0.004, 3.924, 21.265], [7.005, 2.451, 19.873], [1.752, 2.775, 21.688], [5.028, 6.338, 18.027], [6.94, 10.237, 14.057], [5.135, 9.344, 17.229], [8.78, 6.356, 18.009], [8.755, 8.025, 21.69], [2.943, 3.675, 14.397], [5.253, 10.466, 21.633], [7.094, 10.399, 17.502], [0.005, 7.707, 19.872], [0.196, 3.507, 14.934], [6.238, 4.235, 14.745], [8.752, 10.467, 21.637], [3.618, 0.323, 17.491], [8.755, 1.339, 20.162], [3.504, 9.174, 21.261], [10.328, 10.491, 17.626], [1.754, 8.028, 21.691], [5.387, 1.166, 18.085], [7.842, 9.49, 15.727], [7.006, 10.424, 19.677], [3.503, 7.7, 19.875], [8.72, 9.15, 17.958], [8.644, 1.219, 17.952], [5.031, 7.554, 11.726], [5.338, 2.611, 15.473], [0.003, 2.458, 19.87], [1.785, 2.147, 15.316], [0.259, 6.472, 16.284], [7.005, 7.701, 19.873], [8.751, 5.216, 21.634], [8.97, 7.739, 16.333], [0.062, 1.527, 16.329], [10.408, 7.61, 12.359], [5.254, 2.774, 21.687], [3.5, 5.174, 19.681], [0.048, 4.959, 17.512], [6.92, 1.408, 15.808], [7.001, 5.175, 19.679], [3.503, 2.451, 19.873], [5.252, 5.216, 21.637], [3.502, 3.923, 21.264], [8.755, 2.775, 21.69], [1.751, 1.34, 20.159], [5.395, 3.941, 17.175], [5.254, 8.026, 21.687], [7.004, 3.922, 21.262], [1.754, 5.218, 21.643], [1.624, 7.126, 16.771], [8.948, 1.036, 14.126], [2.513, 0.089, 15.76], [6.773, 6.947, 16.393], [1.809, 9.252, 15.818], [10.134, 4.209, 13.642], [7.751, 7.146, 13.521], [3.638, 2.108, 16.383]]}, "structure_after_r2SCAN": {"cell_angstrom": [10.5, 10.5, 27.0], "elements": "Si O Si Si Si O O O O Si O O Si O O O O O Si O O Si O O Si Si O Si O Si O O O O Si O O Si O Si O O O Si Si O Si Si Si O Si O O O Si O O O O O O O O Si O O O O O Si O O O Hf Hf Hf Hf Hf Hf O Hf O Hf O O O O O Hf Hf O O O O Hf O O O Hf O O O O O Hf O O O O Hf Hf Hf Hf O O O O O O O O Hf O Hf O O O Hf O O O O Hf O O O O Hf O Hf O O Hf O Be O O O Be Be Be O", "tags": "11110110001110111110001100100110001001000111100100111100011001000011011112122121111121212221122221111212121121221211221111211221112211222222122211111111", "positions_angstrom": [[9.339, 8.725, 11.813], [10.042, 10.156, 11.947], [3.203, 5.305, 13.901], [2.368, 7.423, 9.607], [8.864, 7.868, 6.468], [10.105, 2.312, 12.007], [1.651, 6.455, 10.68], [5.533, 2.681, 6.805], [7.373, 4.471, 6.165], [2.384, 2.802, 9.021], [5.004, 10.146, 10.636], [9.221, 4.063, 10.364], [5.388, 5.943, 11.786], [10.433, 10.126, 8.696], [5.516, 2.042, 10.56], [9.074, 1.492, 9.852], [8.653, 8.425, 10.375], [3.197, 1.614, 9.77], [7.623, 7.616, 9.42], [9.747, 3.645, 5.516], [7.304, 3.575, 8.609], [9.928, 2.061, 5.896], [3.792, 5.826, 15.37], [1.178, 1.182, 13.56], [4.35, 5.27, 8.925], [6.373, 3.944, 7.316], [3.168, 8.661, 10.274], [0.784, 9.171, 7.684], [3.167, 4.187, 8.806], [0.98, 6.377, 12.19], [4.453, 5.242, 12.868], [6.188, 0.344, 5.787], [8.029, 0.079, 7.632], [1.421, 7.861, 8.37], [10.029, 2.68, 10.472], [2.064, 2.247, 7.558], [4.922, 0.519, 8.139], [7.207, 4.35, 13.386], [10.311, 8.581, 6.547], [8.949, 4.845, 6.298], [3.718, 6.763, 9.005], [0.21, 5.052, 12.536], [8.037, 8.555, 12.825], [8.426, 4.655, 9.132], [4.668, 0.942, 9.726], [1.906, 10.106, 7.001], [2.13, 1.106, 6.424], [10.246, 0.97, 12.882], [5.07, 1.144, 6.639], [5.334, 5.141, 7.657], [6.137, 1.927, 12.071], [7.135, 0.671, 12.118], [5.348, 1.76, 13.54], [7.738, 6.017, 9.695], [7.746, 10.481, 6.026], [3.649, 1.097, 5.841], [9.071, 6.394, 5.793], [5.178, 5.195, 10.362], [6.908, 5.885, 12.657], [9.815, 1.931, 7.526], [0.899, 1.515, 5.426], [6.735, 3.438, 12.163], [9.45, 4.824, 7.855], [9.256, 0.728, 8.464], [8.181, 7.773, 7.953], [7.981, 8.925, 5.586], [2.209, 6.455, 13.296], [8.657, 3.848, 13.833], [8.751, 1.072, 5.309], [4.815, 8.562, 10.451], [6.082, 8.126, 9.479], [0.987, 2.936, 9.817], [0.4, 9.081, 15.828], [7.117, 9.137, 20.864], [5.0, 7.708, 15.812], [8.867, 6.553, 19.765], [5.364, 1.301, 19.762], [3.599, 4.798, 17.257], [5.365, 6.55, 19.766], [8.843, 6.598, 14.351], [7.023, 5.278, 17.1], [5.554, 8.901, 14.302], [8.998, 2.399, 15.514], [2.856, 8.199, 16.055], [1.864, 10.432, 21.234], [8.629, 3.937, 16.808], [0.12, 5.144, 19.286], [2.056, 6.252, 17.694], [0.116, 9.139, 20.865], [1.865, 6.551, 19.77], [0.112, 10.393, 19.281], [1.848, 0.693, 17.761], [1.866, 3.78, 17.022], [3.613, 10.388, 19.278], [0.116, 3.887, 20.867], [7.116, 2.414, 19.475], [1.863, 2.738, 21.29], [5.144, 6.354, 17.642], [7.03, 10.18, 13.857], [5.298, 9.251, 17.023], [8.903, 6.307, 17.579], [8.867, 7.988, 21.292], [2.708, 3.809, 14.129], [5.365, 10.429, 21.235], [7.211, 10.237, 17.17], [0.116, 7.67, 19.475], [0.152, 3.791, 15.106], [6.383, 4.195, 14.777], [8.863, 10.43, 21.239], [3.704, 0.198, 17.094], [8.867, 1.302, 19.764], [3.616, 9.137, 20.863], [10.453, 10.437, 17.239], [1.865, 7.991, 21.293], [5.489, 1.169, 17.582], [7.992, 9.355, 15.436], [7.117, 10.387, 19.279], [3.615, 7.663, 19.477], [8.885, 9.075, 17.649], [8.743, 1.161, 17.523], [5.084, 7.528, 11.692], [5.501, 2.486, 15.518], [0.115, 2.421, 19.472], [1.867, 2.228, 15.104], [0.46, 6.511, 15.925], [7.116, 7.664, 19.476], [8.862, 5.179, 21.236], [9.157, 7.682, 15.986], [0.18, 1.55, 16.058], [10.492, 7.669, 12.196], [5.366, 2.737, 21.289], [3.612, 5.136, 19.283], [0.142, 4.882, 17.004], [7.058, 1.213, 15.524], [7.113, 5.138, 19.281], [3.614, 2.414, 19.475], [5.363, 5.179, 21.239], [3.614, 3.886, 20.866], [8.867, 2.738, 21.292], [1.863, 1.303, 19.761], [5.449, 3.893, 17.064], [5.366, 7.988, 21.29], [7.116, 3.885, 20.864], [1.865, 5.18, 21.246], [1.81, 7.118, 16.453], [9.049, 0.953, 13.987], [2.654, 0.104, 15.364], [6.887, 6.911, 15.966], [1.925, 9.28, 15.436], [10.087, 4.47, 13.77], [7.87, 7.072, 13.352], [3.674, 2.125, 16.12]]}, "run_times": ["melt and quench of 2 cells with the learned potential PET-MAD, 64 runs (152 atoms): 2,042 to 4,110 s each on 4 vCPUs (AMD EPYC, Intel Xeon).", "r²SCAN relaxation, 128 runs (152 atoms): 95 to 919 s each on 16 vCPUs (AMD EPYC, Intel Xeon).", "HSE06 single point, 4 runs (152 atoms): 384 to 696 s each on 16 vCPUs (AMD EPYC, Intel Xeon)."]}